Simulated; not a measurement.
{"formula": "Na5Y4Si4O16F", "space_group": "I-4", "property": "band gap under pressure", "method": {"name": "r²SCAN, from cells of slightly less and more volume with the shape and atoms relaxed, at 0 K", "program": "dft", "known_error": "In our tests of r²SCAN on nine mostly stiff crystals without moments, the gap's dE/d ln V was on average 1.0 eV from the measured one and its dE/dP 7 meV per GPa, though a soft crystal's error per GPa can be many times that."}, "notes": ["The remaining notes are on the crystal's structure and ground state.", "The gap in r²SCAN is typically 20 to 30% too narrow, by our tests."], "structure": {"cell": {"a": 11.556, "c": 5.401}, "sites": [["Na", "2a", 0, 0, 0], ["Na", "8g", 0.0891, 0.3946, 0.489], ["Y", "8g", 0.1154, 0.8177, 0.476], ["Si", "8g", 0.1037, 0.2471, 0.9887], ["O", "8g", 0.0338, 0.2076, 0.741], ["O", "8g", 0.0486, 0.1853, 0.2316], ["O", "8g", 0.1093, 0.3873, 0.0183], ["O", "8g", 0.2036, 0.7638, 0.0667], ["F", "2b", 0, 0, 0.5]], "relaxed_in": "r²SCAN", "starting_structure": "a calculated one from the Materials Project"}, "values": {"gap_slope_with_pressure_meV_per_GPa": 60.8, "gap_slope_with_log_volume_eV": -7.05, "least_direct_gap_slope_with_log_volume_eV": -7.29, "hydrostatic_bulk_modulus_GPa": 116}, "ground_state": {"method": "r²SCAN", "program": "dft", "energy_above_hull_meV_per_atom": 3, "band_gap_eV": 5.69, "magnetic_order": "none"}, "notes_on_the_results": {"notes": ["With 2% less and more volume (steps of 0.02 in ln V), and the shape and atoms relaxed, the pressure changes by +2.43 and −2.21 GPa, which is a bulk modulus of 116 GPa. Each 1% of volume changes a by 0.36% and c by 0.29%.", "The r²SCAN gap changes by +142 meV when squeezed and by −140 meV when stretched, so dE/d ln V is −7.05 eV and dE/dP is 60.8 meV per GPa.", "The least direct gap changes by +147 meV when squeezed and by −144 meV when stretched, so its dE/d ln V is −7.29 eV and its dE/dP is 62.8 meV per GPa."]}, "run_times": {"this_property": ["r²SCAN relaxation in a fixed cell, 5 runs (30 atoms, 160 k-points): from 29 s (2 steps) to 59 s (5 steps) on 16 vCPUs, summing to 3.5 min.", "r²SCAN single point with band energies, 3 runs (30 atoms, 24 k-points, bands at 18 k-points): 13 to 14 s each on 16 vCPUs (AMD EPYC), summing to 40 s.", "Together these used 67 vCPU-minutes."]}}